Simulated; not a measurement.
{"formula": "C15H13Cl2NO2", "space_group": "P-1", "property": "Bader charges", "method": {"name": "r²SCAN+rVV10, with Bader's analysis of the density", "program": "our DFT code", "known_error": "In our tests on over 100 crystals, our DFT code's and VASP's mean charges of an element differed by 0.01 e in the median, and by about 0.3 e at most, in perchlorates, where our DFT code's match a calculation with all the electrons."}, "notes": ["Sites are numbered by element in the order of the structure's list, and are given only where an element's atoms differ by 0.05 e or more.", "A Bader charge is not an oxidation state: in a salt it's usually smaller, and in an alloy it also counts how the atoms share the space.", "Our own script averages the atoms' charges, and gives any maximum of the density on a bond between two like atoms of a non-metal or metalloid to those atoms.", "The remaining notes are on the crystal's structure and ground state.", "In a crystal of molecules, the gap in r²SCAN+rVV10 was typically 35 to 45% narrower than by G₀W₀ in our tests."], "values": {"mean_charges_e": {"C": 0.19, "H": 0.09, "O": -1.2, "N": -1.26, "Cl": -0.24}, "charges_of_unlike_sites_e": {"C1": 0.42, "C2": 0.39, "C3": -0.03, "C4": 0.0, "C5": 1.62, "C6": -0.01, "C7": -0.04, "C8": -0.04, "C9": 0.5, "C10": -0.04, "C11": 0.04, "C12": 0.05, "C13": -0.01, "C14": 0.03, "C15": 0.01, "H1": 0.06, "H2": 0.04, "H3": 0.06, "H4": 0.07, "H5": 0.06, "H6": 0.06, "H7": 0.45, "H8": 0.04, "H9": 0.05, "H10": 0.09, "H11": 0.07, "H12": 0.09, "H13": 0.08, "O1": -1.15, "O2": -1.24}, "mean_basin_volumes_Å3": {"C": 9.7, "H": 6.1, "O": 16.1, "N": 12.7, "Cl": 28.6}}, "structure": {"cell": {"a": 8.272, "b": 9.43, "c": 10.006, "alpha": 114.32, "beta": 102.26, "gamma": 102}, "sites": [["C", "2i", 0.0315, 0.3658, 0.2723], ["C", "2i", 0.0194, 0.1665, 0.7674], ["C", "2i", 0.0308, 0.9168, 0.1526], ["C", "2i", 0.0432, 0.7976, 0.4743], ["C", "2i", 0.1048, 0.6509, 0.4418], ["C", "2i", 0.0948, 0.8788, 0.3804], ["C", "2i", 0.1938, 0.0375, 0.2148], ["C", "2i", 0.259, -0.0014, 0.4393], ["C", "2i", 0.2963, 0.3538, 0.9788], ["C", "2i", 0.3105, 0.0784, 0.3578], ["C", "2i", 0.3316, 0.5135, 0.099], ["C", "2i", 0.3921, 0.2604, 0.0154], ["C", "2i", 0.4648, 0.5247, 0.72], ["C", "2i", 0.4492, 0.5745, 0.2468], ["C", "2i", 0.492, 0.6817, 0.8362], ["H", "2i", 0.0914, 0.3534, 0.3731], ["H", "2i", 0.0561, 0.1174, 0.9613], ["H", "2i", 0.0897, 0.7361, 0.8042], ["H", "2i", 0.1057, 0.8847, 0.5977], ["H", "2i", 0.0987, 0.2405, 0.5524], ["H", "2i", 0.1246, 0.3719, 0.2109], ["H", "2i", 0.1673, 0.3892, 0.8067], ["H", "2i", 0.2324, 0.0978, 0.1493], ["H", "2i", 0.3462, 0.0296, 0.5524], ["H", "2i", 0.3761, 0.4812, 0.6041], ["H", "2i", 0.4394, 0.1698, 0.4034], ["H", "2i", 0.4229, 0.7588, 0.8125], ["H", "2i", 0.4683, 0.6974, 0.335], ["O", "2i", 0.0162, 0.4868, 0.6796], ["O", "2i", 0.2453, 0.6551, 0.5127], ["N", "2i", 0.1782, 0.2965, 0.8309], ["Cl", "2i", 0.2215, 0.6386, 0.0642], ["Cl", "2i", 0.3695, 0.0683, 0.8704]], "relaxed_in": "r²SCAN+rVV10", "starting_structure": "a measured one from the Crystallography Open Database"}, "ground_state": {"method": "r²SCAN+rVV10", "program": "our DFT code", "energy_above_hull_meV_per_atom": 249, "magnetic_order": "none"}, "notes_on_the_results": {"notes": ["The remaining notes are on the crystal's structure and ground state.", "Its volume ends 6% smaller than in the measured structure from which it began. The calculation leaves out thermal and zero-point expansion."]}, "run_times": {"this_property": ["Our DFT code, r²SCAN+rVV10 single point with Bader charges (66 atoms, 72 k-points): 26 s on 16 vCPUs (AMD EPYC)."]}}